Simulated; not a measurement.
{"formula": "LiSrWF8", "space_group": "I-4", "property": "band gap", "method": {"name": "HSE06, without phonons or spin–orbit coupling", "program": "dft", "known_error": "In our one test on a magnet of a 4d or 5d metal HSE06's gap was about 2 eV wider than the measured one, and in 44 magnetic insulators of 3d metals it missed by 0.7 eV on average."}, "notes": ["The least direct gap is taken within one spin.", "Excitations within a partly filled d shell can absorb light far below this gap.", "Spin–orbit coupling, which is left out, may change this gap.", "An atomic sphere holds only a third to three quarters of a 4d or 5d ion's spin.", "Coordinates of k are in the reciprocal axes of the conventional cell.", "The remaining notes are on the crystal's structure and ground state.", "The gap in r²SCAN+U may be too narrow, but a U on Mo or W can also open a gap in a crystal that is really a metal.", "The magnetic orders were compared without spin–orbit coupling, which is strong on W, and can change which is lowest.", "r²SCAN+U can choose the wrong magnetic order, or give one to a crystal that really has none.", "A U can give moments to a compound with one d electron that really has none, as it does the metal SrVO₃, and VO₂, whose ions really pair."], "caution": "The crystal's structure or ground state is in some doubt; see the notes after the results.", "structure": {"cell": {"a": 5.095, "c": 11.152}, "sites": [["Li", "2a", 0, 0, 0], ["Sr", "2c", 0, 0.5, 0.25], ["W", "2b", 0, 0, 0.5], ["F", "8g", 0.1332, 0.1951, 0.6401], ["F", "8g", 0.1888, 0.7122, 0.0631]], "relaxed_in": "r²SCAN+U (U = 3 eV on W)", "starting_structure": "a calculated one, made by putting other elements into a structure from the Materials Project or the Crystallography Open Database and relaxing it with the learned potential PET-OMat"}, "values": {"band_gap_eV": 3.48, "gap_type": "between opposite spins", "valence_top_at": "zone-boundary point k = (0.5, 0.5, 0)", "conduction_bottom_at": "zone-boundary point k = (0, 0, 1)", "least_direct_gap_eV": 3.5, "least_direct_gap_at": "zone-boundary point k = (0.5, 0.5, 0)", "band_gap_with_spin_orbit_eV": null, "sizes_of_the_largest_moments_within_atomic_spheres_μB": {"W": 0.5}}, "ground_state": {"method": "r²SCAN+U", "program": "dft", "energy_above_hull_meV_per_atom": 11, "band_gap_eV": 3.38, "band_gap_with_spin_orbit_eV": 3.3, "magnetic_order": "ferromagnetic", "kind_of_order_is_decided_in_this_method": false}, "notes_on_the_results": {"notes": ["The valence top is in the majority spin, and the conduction bottom in the other.", "HSE06 with spin–orbit coupling isn't set up here for magnets. The change that the coupling makes in r²SCAN+U would leave a gap of 3.40 eV, but what it does to this partly filled shell there needn't hold in HSE06.", "The remaining notes are on the crystal's structure and ground state.", "The magnetic order is undecided, since the lowest states are too close to rank with confidence."]}, "run_times": {"this_property": ["HSE06 single point with band energies, 2 runs (11 atoms, 32 k-points, bands at 2 k-points, spin-polarised): 19 to 32 s each on 16 vCPUs (Intel Xeon).", "PBEsol+U single point, 2 runs (11 atoms, 16 k-points, spin-polarised): 4 to 8 s each on 4 vCPUs (Intel Xeon).", "PBEsol+U search for the lowest filling of the orbitals (11 atoms, 16 k-points, spin-polarised, light settings): 11 s on 4 vCPUs (AMD EPYC).", "Together these used 15 vCPU-minutes."]}}